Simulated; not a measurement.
{"formula": "Am5Ru2O12", "space_group": "C2/m", "property": "band gap", "method": {"name": "HSE06, without phonons or spin–orbit coupling", "program": "dft"}, "notes": ["HSE06 exaggerates a metal's splitting of the spins, and can make a half-metal of one that really has no such gap, or no moments.", "The calculation keeps the crystal's symmetry, so it could miss a gap that needs orbitals or charges to order, or atoms to pair.", "Spin–orbit coupling, which is left out, can open a gap in a partly filled 4d or 5d shell.", "The remaining notes are on the crystal's structure and ground state.", "Nearly all the compounds of Am from which the hull is built are copies of like elements' compounds, so a missing competing phase is likelier than usual.", "A partly filled 5f shell has several states in r²SCAN, and a calculation can end in one that is up to 0.1 eV per atom above the lowest, with another gap and another ranking of the magnetic orders. In our tests against measurement, r²SCAN bound trivalent americium too weakly, by about 0.8 eV for each Am atom, and tetravalent by 0.4. So it can make americium divalent where it really isn't.", "The ground state's moments on americium are the spins alone, without the orbital moments that spin–orbit coupling brings. In trivalent americium, the usual kind, the orbital moment cancels the spin, so americium may really have no moment.", "r²SCAN puts the filled 5f levels of americium too high and the empty ones too low, which can close a gap, and then makes its magnetic order unreliable.", "Without a U, r²SCAN can turn an insulating oxide or halide with moments into a metal.", "The magnetic orders were compared without spin–orbit coupling, which is strong on Ru, and can change which is lowest.", "r²SCAN can give a metal moments that are too large, or that the real one lacks, and can choose the wrong order."], "caution": "Some of these results are doubtful; see the notes after them.", "structure": {"cell": {"a": 12.651, "b": 5.81, "c": 7.493, "beta": 107.37}, "sites": [["Am", "2a", 0, 0, 0], ["Am", "4i", 0.3101, 0, 0.149], ["Am", "4i", 0.3133, 0, 0.6636], ["Ru", "4h", 0, 0.2352, 0.5], ["O", "4i", -0.0009, 0, 0.6909], ["O", "4i", 0.4995, 0, 0.3191], ["O", "8j", 0.1529, 0.25, 0.074], ["O", "8j", 0.1648, 0.2585, 0.5844]], "relaxed_in": "r²SCAN", "starting_structure": "a guess, made by putting other elements into another crystal's structure, with its cell estimated from like compounds, by learned potentials and a fit to DFT's volumes"}, "values": {"band_gap_eV": 0.0, "gap_of_one_spin_eV": 3.56}, "ground_state": {"method": "r²SCAN", "program": "dft", "energy_above_hull_meV_per_atom": 17, "band_gap_eV": 0.0, "band_gap_with_spin_orbit_eV": 0.0, "magnetic_order": "ferrimagnetic"}, "notes_on_the_results": {"notes": ["It is a half-metal in HSE06: the minority spin has a gap of 3.56 eV, with the Fermi level about 1.5 eV above the gap's lower edge.", "In r²SCAN it is a half-metal too.", "The remaining notes are on the crystal's structure and ground state.", "Spin–orbit coupling takes the ground state's density of states at the Fermi level from 0.52 to 0.69 per eV per atom. So large a change may come from a sharp peak, and is then unreliable."], "on_the_method": {"known_error": "In our tests HSE06 and r²SCAN disagreed on which magnets are half-metals, as on Co₂MnSi and Co₂FeSi, and we have no test of one spin's gap against measurement."}}, "run_times": {"this_property": ["HSE06 single point with band energies, 4 runs (19 atoms, 60 k-points, bands at 12 k-points, spin-polarised): 20 to 90 min each on 16 vCPUs (Intel Xeon), summing to 2.8 h.", "PBEsol+U single point, 7 runs (19 atoms, 12 k-points, spin-polarised): 21 to 68 s each on 4 vCPUs (Intel Xeon), summing to 4.4 min.", "PBEsol+U search for the lowest filling of the orbitals (19 atoms, 12 k-points, spin-polarised, light settings): 4.4 min on 4 vCPUs (Intel Xeon).", "Together these used 46 vCPU-hours."]}}